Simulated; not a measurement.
{"material": "amorphous C₈₀H₂₀ at 2.796 g/cm³", "nominal_atomic_percent": {"C": 80.0, "H": 20.0}, "how_its_cells_were_made": "Learned potentials (NEPs) cooled 6 melts of about 117 atoms (starting temperature 4000 K) at 8.8 to 140 K/ps, at the stated density. Of several coolings of each, the amorphous one of lowest energy was annealed by the learned potential PET-MAD. The amorphous ones were 6 from NEP89. VASP, in r²SCAN+rVV10 without spin, then relaxed each glass's atoms at 0 K. Springs hindered gas molecules from forming while it was hot. The density is an input. So fast a quench leaves far more dangling bonds than a real film has, and the composition may really crystallise or unmix.", "cell": "Number 6 of 6. One cell's values scatter about the glass's.", "atoms_in_the_cell": {"C": 91, "H": 22}, "structure": {"method": "A learned potential's quench, last relaxed in r²SCAN+rVV10 by our DFT code.", "cubic_cell_side_angstrom": 8.717, "positions_angstrom": {"C": [[7.23, 7.99, 7.56], [6.51, 3.83, 0.52], [6.52, 2.39, 7.17], [4.89, 5.06, 2.8], [3.28, 8.51, 1.86], [6.77, 3.62, 4.66], [8.19, 6.51, 4.56], [7.94, 0.13, 3.42], [7.59, 2.33, 4.9], [6.66, 7.71, 0.21], [1.36, 1.83, 5.15], [0.83, 2.51, 8.49], [2.36, 2.52, 8.61], [6.99, 8.13, 2.47], [4.72, 2.76, 3.64], [7.99, 1.19, 1.03], [7.13, 6.35, 0.73], [2.26, 5.97, 4.94], [0.25, 3.7, 3.76], [4.3, 1.37, 7.29], [5.09, 3.2, 0.12], [2.94, 2.54, 1.38], [7.45, 1.55, 3.53], [1.86, 5.0, 8.64], [7.83, 8.01, 4.68], [7.48, 4.23, 3.44], [8.65, 6.11, 0.52], [0.42, 5.31, 1.65], [7.42, 6.68, 2.27], [2.72, 3.99, 8.02], [4.87, 4.66, 6.95], [0.78, 0.14, 7.97], [6.45, 4.93, 7.41], [7.01, 0.12, 1.16], [7.05, 5.9, 6.53], [8.7, 7.87, 7.46], [6.2, 5.3, 0.22], [2.04, 3.56, 2.07], [4.66, 0.58, 6.21], [2.78, 7.81, 6.66], [0.72, 2.73, 2.61], [0.6, 0.17, 2.83], [5.92, 0.64, 5.65], [3.64, 8.43, 5.59], [6.44, 7.24, 6.47], [4.07, 7.37, 4.6], [0.22, 1.24, 0.09], [6.83, 3.43, 2.05], [3.16, 3.27, 5.77], [6.8, 1.7, 5.99], [2.18, 3.77, 6.64], [4.24, 5.97, 1.82], [6.42, 8.02, 5.16], [2.94, 1.33, 7.81], [8.31, 5.88, 5.95], [1.72, 7.04, 5.9], [7.24, 5.77, 3.54], [4.23, 4.33, 8.27], [7.25, 3.54, 7.83], [4.68, 5.57, 0.39], [0.78, 3.7, 6.44], [1.83, 4.94, 1.43], [4.5, 3.62, 5.95], [5.13, 7.84, 0.36], [0.12, 6.67, 1.99], [1.34, 1.34, 2.72], [0.06, 3.36, 7.68], [4.48, 2.72, 1.35], [4.12, 5.82, 6.43], [4.65, 7.7, 1.82], [4.73, 5.06, 4.26], [5.47, 7.37, 4.14], [2.72, 2.34, 4.8], [5.31, 2.19, 7.8], [3.68, 6.78, 7.21], [3.76, 5.93, 5.03], [3.51, 2.05, 3.68], [2.19, 0.2, 7.57], [5.81, 5.93, 3.81], [0.3, 2.92, 5.1], [7.86, 2.25, 2.15], [2.81, 1.32, 2.44], [5.57, 8.17, 2.9], [4.18, 6.85, 8.51], [2.33, 7.38, 2.05], [2.76, 6.09, 1.87], [5.23, 3.61, 4.71], [0.62, 6.58, 6.85], [0.92, 5.88, 8.16], [5.23, 3.44, 2.45], [1.03, 7.68, 2.33]], "H": [[5.26, 0.47, 3.13], [3.44, 7.53, 3.74], [8.43, 8.47, 5.47], [6.12, 0.76, 1.16], [0.91, 4.54, 3.78], [2.99, 0.39, 5.04], [0.44, 6.45, 4.09], [4.84, 1.7, 1.49], [8.5, 4.54, 1.93], [1.79, 5.05, 5.15], [7.07, 4.26, 5.46], [4.9, 0.11, 0.01], [6.36, 1.53, 3.48], [3.1, 0.04, 0.81], [3.25, 7.07, 0.29], [1.38, 1.54, 6.19], [1.1, 0.93, 4.63], [2.02, 6.25, 3.92], [1.26, 7.79, 5.28], [7.04, 0.33, 7.44], [2.5, 3.79, 3.02], [5.45, 7.26, 6.83]]}}, "density": {"method": "It's an input.", "g_per_cm3": 2.8}, "pressure": {"method": "The static pressure at that density, in r²SCAN+rVV10 by our DFT code.", "known_error": "It was within 1.5 GPa of VASP's in 19 films. It depends on the quench, and isn't a prediction of a deposited film's stress.", "caution": "Some of these results are doubtful; see the notes after them.", "gpa": 12.6, "notes_on_the_results": {"caution": ["At this density the quenched network is strongly compressed, so the values below aren't those of a film that is free of stress."]}}, "thermal_conductivity": {"method": "Calculated by the harmonic theory of Allen and Feldman, in r²SCAN+rVV10 without spin, by our plane-wave PAW DFT code. That relaxed the cell's atoms again at its volume, to 0.003 eV/Å, and found its force constants by perturbation theory, at 500 eV and the k-point (¼, ¼, ¼). They were interpolated to 4×4×4 wavevectors. The long-ranged forces of the Born charges are left out in this cell, where the filled and empty levels at that k-point, which may be a defect's, lie within 0.5 eV, and the levels there are smeared by 0.05 eV. A mode's diffusivity sums its couplings to the others by the heat flux, and we gave that sum's delta function a Gaussian's standard deviation of 3 meV, which is four spacings of the lower half of the modes. The modes have Bose–Einstein statistics, and the structure is frozen at every temperature. Anharmonicity, the long free paths of sound waves, any electrons' heat and a film's interfaces are left out.", "known_error": "It failed its check, and can read far too low. For 17 films of silicon nitride, silicon and carbon at room temperature, it gave a median 0.7 of the measured value, and 0.4 to 1.0 for eight in ten. It told them apart no better than one constant does. Hydrogenated silicon came out at a third of the measured value, and a bulk diamond-like carbon at under a tenth. Three carbon films read 0.8 to 1.5 at room temperature, and 0.4 to 0.9 at 100 K.", "cautions": ["Some of these results are doubtful; see the notes after them."], "at_300_k_w_per_m_k": 1.96, "along_x_y_and_z_at_300_k_w_per_m_k": [2.28, 1.82, 1.79], "by_temperature_w_per_m_k": {"100 K": 0.425, "150 K": 0.827, "200 K": 1.24, "250 K": 1.63, "300 K": 1.96, "400 K": 2.47, "500 K": 2.81, "600 K": 3.04}, "notes_on_the_results": {"cautions": ["In this cell, halving or doubling the Gaussian changes the value at 300 K by 13%.", "In this cell, halving or doubling the Gaussian changes the value at 100 K by 40%."]}}, "run_times": ["r²SCAN+rVV10 relaxation, perturbation theory and Allen–Feldman sums in our DFT code (113 atoms): 297 s on 16 vCPUs (AMD EPYC)."]}